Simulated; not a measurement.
{"formula": "V2CSe", "space_group": "P6_3/mmc", "property": "magnetocrystalline anisotropy and orbital moments", "method": {"name": "r²SCAN with spin–orbit coupling, in the projected form, by second variation, summed by tetrahedra", "program": "dft", "known_error": "On 20 ferromagnetic metals in our tests, given their measured structures and orders, it had the measured easy direction for 16 and the anisotropy constant within a factor of two for 10, but another order can reverse its sign. r²SCAN has no unique form for spins that can tilt. On 60 random magnets with small cells, in the DFT code but with smearing, older PAW data and coarser k-meshes, the spin–orbit part in its multicollinear form, which we trust less, differed from the projected form's by a median of 21%, and had the other sign for 6. In the projected form, second variation came within 10% of self-consistent runs for 56 of the 58 of those that had both."}, "notes": ["In the calculated order, spins are opposed in all of the V–V pairs at 2.66 Å and in none at 3.19 Å. The real crystal's pattern can be another.", "The anisotropy is for 0 K, and includes the dipolar energy. We haven't tested the orbital moments against measurements."], "caution": "The crystal's structure or ground state is in some doubt; see the notes after the results.", "structure": {"cell": {"a": 3.191, "c": 11.131}, "sites": [["V", "4f", "1/3", "2/3", 0.586], ["C", "2a", 0, 0, 0], ["Se", "2c", "1/3", "2/3", 0.25]], "relaxed_in": "r²SCAN", "starting_structure": "a calculated one from the Alexandria database"}, "values": {"anisotropy_constant_MJ_per_m3": 0.0013, "anisotropy_energy_meV_per_magnetic_atom": 0.0002, "easy_axis": "c", "direction_is_clear_of_the_k_point_error": false, "orbital_moments_μB": {"spins along c": {"V": -0.006, "Se": 0.003}, "spins along a": {"V": -0.007, "Se": 0.001}}}, "ground_state": {"method": "r²SCAN", "program": "dft", "energy_above_hull_meV_per_atom": 186, "magnetic_order": "antiferromagnetic", "kind_of_order_is_decided_in_this_method": false}, "notes_on_the_results": {"notes": ["Spin–orbit coupling is added to the collinear state by second variation. In r²SCAN the spin moments within atomic spheres are V ±0.51 μB.", "The easy axis comes out as c. Spins at right angles to it, along a, cost 0.0002 meV per magnetic atom more, so K = 0.0013 MJ/m³, to within about 0.0254 from the k-points and how they are summed. K is too near its error, so which direction is easier isn't settled.", "In meV per magnetic atom, the energy along a less that along c is made of +0.0048 from spin–orbit coupling in second variation with smearing, −0.0005 from removing the smearing and −0.0042 from the dipolar fields between the atoms (without a sample's shape). Half the change in each element's spin–orbit energy is V −0.0024, C +0.0000, Se +0.0070. That splits what two elements cause together equally between them, and would add up to the first part if second order were exact.", "Orbital moments are means over a site's atoms, projected on orthogonalised (Löwdin) atomic orbitals, in second variation, and positive where parallel to the atom's spin.", "The dipolar part is summed over the spin density of the run without spin–orbit coupling. It leaves out each atom's field on itself, taking an atom to be all the points that lie nearest to it. With touching spheres as the atoms, it would be −0.0036 meV per magnetic atom, in place of −0.0042.", "In its projected form, r²SCAN sees the spin density only along the direction that is being tested, so a tilt of the spins away from that direction has no exchange field.", "The finest k-mesh has 4,608 points. The directions' energies are summed on it by tetrahedra, which have no smearing but converge more slowly with the k-mesh. The density, the spin and orbital moments and the elements' shares have a Gaussian smearing of 0.1 eV. The PAW data and the cutoff, of 495 eV, are the defaults of the DFT code.", "The remaining notes are on the crystal's structure and ground state.", "The magnetic order is undecided, since the lowest states are too close to rank with confidence. DFT often gives a metal weak moments that the real one lacks, so this one's may not be real."]}, "run_times": {"this_property": ["r²SCAN single point (8 atoms, 576 k-points, spin-polarised): 58 s on 4 vCPUs (Intel Xeon).", "NumPy and SciPy, dipolar sum over the spin density: 8 s on 4 vCPUs (Intel Xeon).", "r²SCAN single point with force-theorem magnetic anisotropy, continued from the converged state (8 atoms, 576 k-points, 4,608-point k-mesh for the non-self-consistent bands, spin-polarised): 7.2 min on 4 vCPUs (Intel Xeon).", "Together these used 33 vCPU-minutes."]}}